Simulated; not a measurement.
{"material": "PbTiO₃/KSbO₃ on PbTiO₃(001)", "family": "junctions of perovskite oxides", "design": {"substrate": "PbTiO3", "face": "001", "first": "PbTiO3", "second": "KSbO3"}, "method": "PAW at 520 eV. Each layer is relaxed in r²SCAN as a strained bulk crystal. Its band edges are those of a dielectric-dependent hybrid, which is PBE0 with its share of exact exchange set once to the inverse of the layer's electronic permittivity in r²SCAN. r²SCAN adds the shifts from a finer k-mesh and from spin–orbit coupling. The potentials at the atoms of an r²SCAN superlattice line up the two layers, whose middles are held while the interfaces relax, and the barriers are the mean of its two interfaces'.", "check_against_measurements": {"summary": "The barrier for holes was compared with five measured junctions (Schafranek et al., 2011; Treske et al., 2015; Baniecki et al., 2017; Kim et al., 2019; Hoffmann et al., 2026), which are too few for a verdict. Two of the five are photoemission values that their authors think 0.3 and 0.4 eV too small, and two more junctions were left out since laboratories disagree. Its mean error was 0.58 eV in a value, more than the measured values' mean size of 0.34 eV, and 0.43 eV in a change between two junctions, which beats predicting no change (0.73 eV) only through one of the five. Two barriers calculated as 1.1 eV were measured as 0.16 and 0.30 eV, and one calculated as −0.54 eV as 0.15 eV. HSE06, which hadn't been chosen beforehand, did better on the same five, with 0.37 eV in a value and 0.16 eV in a change. The barrier for electrons did worse than predicting no change, with a mean error of 1.2 eV on six junctions, whose values were derived from valence offsets and gaps, or from tunnelling fits that their authors call underestimates (Kim et al., 2017 and 2019; Cho et al., 2021). Alloys and the gaps are unchecked.", "properties": {"barrier for holes": {"bar": "missed, with too few cases, an error in a change of 0.43 eV, against a bar of 0.35 and 0.73 for predicting no change, and an error in a value of 0.58 eV, against a bar of 0.17", "least_change_taken_as_resolved": "0.75 eV"}}, "failed": {"barrier for electrons": "an error in a change of 0.83 eV, against a bar of 0.13 and 0.27 for predicting no change"}}, "no_result": "A layer has next to no gap in r²SCAN, so it has no permittivity to set the hybrid by.", "run_times": ["r²SCAN relaxation of a strained layer in the DFT code, 4 runs (20 atoms): 22 to 33 s each on 16 vCPUs (AMD EPYC).", "r²SCAN bands and permittivity of a strained layer in the DFT code (20 atoms): 102 s on 16 vCPUs (Intel Xeon).", "r²SCAN bands and permittivity of a strained layer in the DFT code, with no result: 6 s on 16 vCPUs (AMD EPYC).", "r²SCAN relaxation of the superlattice (120 atoms): 330 s on 16 vCPUs (AMD EPYC)."]}